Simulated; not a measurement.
{"series": "Na on As's site in different crystals", "what_changes": "the host, in order of its band gap", "about": "These values are gathered from the members' own records, and the series may have further members that aren't given here. A pair of members is compared in the methods that have both. The methods disagree on it if two put it in opposite orders, each by more than any stated margin, and it's otherwise too close to tell if one is within that margin. Signs are counted likewise. A percentage is null where the mean size is within the margin. Agreement between methods doesn't show that they're right.", "quantities": [{"quantity": "the acceptor level, at which it turns negative, in eV above the valence-band top", "methods_and_checks": ["Each member is one guest atom in a supercell at one k-point, corrected for the cell's size, and usually by a larger cell in r²SCAN, which in narrow gaps has four. With VASP its structures were searched for in PBEsol and relaxed in r²SCAN, with rVV10 where that is named. The hybrids HSE06 and DD-RSH-CAM, in our DFT code, start mainly from those and from each other's, and r²SCAN's levels are set against HSE06's band edges, so the three aren't independent. Spin–orbit coupling is left out. Where an element has several sites, members may be on different ones. A value that isn't settled is left out, and the members' own records have further doubts. On 104 measured levels r²SCAN was 14% of the gap off on average, which passed our mark. It missed on 3d metals on a site and in Ge. On 105 measured levels HSE06 was 13% of the gap off on average, which passed our mark. It missed on 3d metals on a site, on interstitials and in Ge. On 98 measured levels DD-RSH-CAM was 16% of the gap off on average, which passed our mark. It missed on 3d metals on a site, on interstitials, in Ge, on single acceptors, on interstitial hydrogen and on 3d metals. The tests of the method as it's run here weren't blind: the calculation, and our rules for which values count, were refined after results on those cases had been seen, though nothing was fitted to them. In earlier blind tests against measurement, all three passed our mark on hydrogen and missed it on single donors, and r²SCAN passed it on 3d metals and missed it on single acceptors. A level in the gap is never negative, so the tally of signs says nothing here."], "members": [{"member": "As2Te3 (C2/m)", "note": "It is (0/−2) in each method.", "r²SCAN+rVV10": 0.21, "HSE06": 0.2, "DD-RSH-CAM": 0.16}, {"member": "As2Se3 (C2/m)", "note": "It is (0/−2) in each method.", "r²SCAN+rVV10": 0.21, "HSE06": 0.38, "DD-RSH-CAM": 0.2}, {"member": "As2Se3 (P2_1/c)", "note": "It is (0/−2) in each method.", "r²SCAN+rVV10": 1.2, "HSE06": 1.37, "DD-RSH-CAM": 1.43}], "agreement": {"margin": 0.05, "all methods": {"on_each_member's_sign": {"agree": 3, "disagree": 0}, "on_each_pair's_order": {"agree": 2, "disagree": 0, "too_close_to_tell": 1}}, "HSE06 against r²SCAN+rVV10": {"on_each_member's_sign": {"agree": 3, "disagree": 0}, "on_each_pair's_order": {"agree": 2, "disagree": 0, "too_close_to_tell": 1}, "mean_difference": 0.11, "mean_absolute_difference_as_percent_of_the_mean_size": 21.6, "mean_absolute_difference_in_changes_between_members_as_percent_of_their_mean_size": 18.2}, "DD-RSH-CAM against r²SCAN+rVV10": {"on_each_member's_sign": {"agree": 3, "disagree": 0}, "on_each_pair's_order": {"agree": 2, "disagree": 0, "too_close_to_tell": 1}, "mean_difference": 0.0567, "mean_absolute_difference_as_percent_of_the_mean_size": 17.9, "mean_absolute_difference_in_changes_between_members_as_percent_of_their_mean_size": 28.3}}}, {"quantity": "formation energy from the elements at 0 K, with the Fermi level in mid-gap, in eV", "methods_and_checks": ["The guest comes from its element at 0 K, and any atom that it replaces returns to its own, so no compound limits their chemical potentials. The Fermi level is in the middle of HSE06's gap, and each method has its own lowest charge there. The elements have r²SCAN's structures and magnetic orders in each method, but for weak moments and moves worth under 0.05 eV, and any change that r²SCAN found in a larger supercell is added in each. Unless it's noted otherwise, the r²SCAN and rev-vdW-DF2 values are VASP's, shifted by our DFT code's difference from it on single points in r²SCAN. The HSE06 value comes from the same code and supercells as its levels, with no dispersion forces. The rev-vdW-DF2 value comes from single points in VASP on r²SCAN's structures and spins, at each charge within 0.5 eV of the lowest in r²SCAN. HSE06's and rev-vdW-DF2's formation energies haven't been checked against measurements."], "members": [{"member": "As2Te3 (C2/m)", "r²SCAN+rVV10": -1.14, "HSE06": -1.1, "rev-vdW-DF2": -0.75}, {"member": "As2Se3 (C2/m)", "r²SCAN+rVV10": -1.67, "HSE06": -1.53, "rev-vdW-DF2": -1.0}, {"member": "As2Se3 (P2_1/c)", "r²SCAN+rVV10": -0.84, "HSE06": -0.82, "rev-vdW-DF2": -0.61}], "agreement": {"margin": 0.1, "all methods": {"on_each_member's_sign": {"agree": 3, "disagree": 0}, "on_each_pair's_order": {"agree": 3, "disagree": 0}}, "HSE06 against r²SCAN+rVV10": {"on_each_member's_sign": {"agree": 3, "disagree": 0}, "on_each_pair's_order": {"agree": 3, "disagree": 0}, "mean_difference": 0.0667, "mean_absolute_difference_as_percent_of_the_mean_size": 5.5, "mean_absolute_difference_in_changes_between_members_as_percent_of_their_mean_size": 14.5}, "rev-vdW-DF2 against r²SCAN+rVV10": {"on_each_member's_sign": {"agree": 3, "disagree": 0}, "on_each_pair's_order": {"agree": 3, "disagree": 0}, "mean_difference": 0.43, "mean_absolute_difference_as_percent_of_the_mean_size": 35.3, "mean_absolute_difference_in_changes_between_members_as_percent_of_their_mean_size": 53.0}}}]}